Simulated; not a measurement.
{"material": "amorphous Ta₀.₆La₀.₄O₂.₁ on GaN", "family": "amorphous insulators on GaN and silicon carbide", "design": {"channel": "GaN", "host": "Ta", "guest": "La", "share": 0.4, "nitrogen": 0}, "what": "one cell of amorphous Ta₀.₆La₀.₄O₂.₁", "formula": "La12Ta18O63", "method": "Quenched from the melt with the learned potential PET-MAD, which also gave the vibrations, and relaxed with its cell in r²SCAN (our DFT code). The gap with vibrations is from one snapshot, so its difference from the gap at rest is noisy. A gap is at Γ. It passes over one filled level for every 20 anions, and up to as many empty ones that are spread over fewer than ten atoms. The optical permittivity is from r²SCAN in VASP.", "check_against_measurements": {"summary": "Barriers for holes were compared with 18 photoemission values from three groups, mostly of simple oxides on GaN. A change of insulator within one group's values was 0.63 eV off, against 1.03 eV for predicting no change, but among the metal oxides alone it was hardly better than predicting no change. Barriers for electrons failed the same check (1.6 eV off, no better than no change), and oxynitrides, the interface's own dipole and the other properties are unchecked.", "properties": {"barrier for holes": {"bar": "missed, with an error in a change of 0.63 eV, where 0.5 was allowed and predicting no change gives 1.03", "least_change_taken_as_resolved": "0.65 eV"}}, "failed": {"barrier for electrons": "an error in a change of 1.63 eV, against a bar of 0.50 and 1.60 for predicting no change"}}, "known_limit": "Against 12 measured cases on GaN and SiC, ten of this method's conduction edges were within about 0.8 eV, as often high as low. MgO's was about 3 eV too low, and that of an oxide of Al and Ti 1.5 eV too high. So a change in the barrier for electrons between insulators was no better than predicting none.", "caveats": ["By our own rule, a cell is partly crystallised if its cations' strongest Bragg peak is over half a perfect crystal's. Glassy ones have 0.15 to 0.4 of it, and some lie between.", "The hybrid's gaps of these glasses can miss those of real films by about 2 eV either way. Silica's is 9.9 eV against a measured 8.9 (Afanas'ev and Stesmans, 2000), and MgO's barriers on GaN are 2.3 eV for holes and 0.1 for electrons, against a measured 1.2 and 2.8 (Supardan and colleagues, 2019)."], "quench_ps": 13.8, "partly_crystallised": false, "density_g_cm3": 6.875, "optical_permittivity_zz": 3.942, "gap_ev": {"r2scan": 4.261, "hse06": 5.322, "dielectric_dependent_pbe0": 6.125, "dielectric_dependent_pbe0_with_vibrations": 6.08}, "cations": {"La": {"anions_around": 7.333, "median_bond_angstrom": 2.507}, "Ta": {"anions_around": 5.5, "median_bond_angstrom": 1.962}}, "largest_force_left_ev_angstrom": 0.06, "structure_from_learned_potential": {"lattice_angstrom": [[11.323, 0.0, 0.0], [0.0, 11.323, 0.0], [0.0, 0.0, 11.323]], "sites_fractional": [["Ta", 0.3075, 0.2158, 0.14], ["La", 0.1397, 0.9143, 0.6418], ["O", 0.6345, 0.3934, 0.5531], ["La", 0.0303, 0.2789, 0.0345], ["O", 0.1386, 0.6539, 0.0684], ["O", 0.4305, 0.261, 0.5002], ["O", 0.5598, 0.0142, 0.6372], ["Ta", 0.9657, 0.1823, 0.4644], ["O", 0.5104, 0.4453, 0.7845], ["O", 0.9688, 0.2698, 0.8332], ["O", 0.7566, 0.4657, 0.8302], ["O", 0.6293, 0.8695, 0.1127], ["La", 0.1199, 0.3153, 0.6935], ["O", 0.1102, 0.7362, 0.7567], ["O", 0.3132, 0.008, 0.5126], ["O", 0.9246, 0.0855, 0.9722], ["O", 0.2869, 0.7085, 0.5932], ["O", 0.0294, 0.022, 0.4438], ["O", 0.9359, 0.9384, 0.734], ["O", 0.616, 0.2918, 0.9472], ["La", 0.7914, 0.3313, 0.6746], ["O", 0.6835, 0.1122, 0.1268], ["Ta", 0.6238, 0.0879, 0.7626], ["O", 0.1718, 0.2286, 0.4959], ["Ta", 0.486, 0.3747, 0.6249], ["O", 0.6062, 0.6348, 0.9446], ["Ta", 0.551, 0.1771, 0.05], ["O", 0.9471, 0.4781, 0.052], ["O", 0.0541, 0.51, 0.7395], ["O", 0.1862, 0.3694, 0.9145], ["La", 0.3091, 0.5479, 0.1453], ["Ta", 0.1889, 0.606, 0.6919], ["Ta", 0.7131, 0.7603, 0.4438], ["Ta", 0.8233, 0.5473, 0.1396], ["O", 0.869, 0.5132, 0.2918], ["O", 0.5758, 0.8234, 0.3862], ["Ta", 0.3109, 0.1581, 0.4531], ["O", 0.0014, 0.2559, 0.3202], ["O", 0.8326, 0.7792, 0.3216], ["Ta", 0.6223, 0.4632, 0.9198], ["Ta", 0.3109, 0.6096, 0.4359], ["Ta", 0.6004, 0.7101, 0.0931], ["O", 0.8365, 0.7093, 0.7652], ["O", 0.7877, 0.1364, 0.7531], ["O", 0.3042, 0.1299, 0.2909], ["La", 0.6096, 0.4579, 0.3512], ["O", 0.0126, 0.8463, 0.9781], ["O", 0.262, 0.8867, 0.0745], ["O", 0.1839, 0.139, 0.0618], ["O", 0.8241, 0.6971, 0.064], ["O", 0.6618, 0.6246, 0.2193], ["Ta", 0.1185, 0.8133, 0.0942], ["Ta", 0.7907, 0.8464, 0.7012], ["O", 0.7008, 0.4544, 0.0779], ["O", 0.2909, 0.5444, 0.803], ["O", 0.4229, 0.0662, 0.1011], ["O", 0.8017, 0.1574, 0.4633], ["O", 0.474, 0.2789, 0.1618], ["O", 0.2192, 0.3513, 0.1728], ["La", 0.9722, 0.6313, 0.8913], ["O", 0.5862, 0.2411, 0.7086], ["Ta", 0.9594, 0.8767, 0.3873], ["Ta", 0.9573, 0.0958, 0.8081], ["O", 0.5307, 0.0743, 0.9023], ["O", 0.3528, 0.7623, 0.3888], ["O", 0.4363, 0.4675, 0.9952], ["O", 0.3722, 0.2386, 0.9653], ["O", 0.9943, 0.1505, 0.6359], ["O", 0.4214, 0.5077, 0.5508], ["O", 0.3191, 0.9145, 0.7421], ["O", 0.7044, 0.6024, 0.4609], ["O", 0.4436, 0.7176, 0.1332], ["Ta", 0.3455, 0.3884, 0.8762], ["La", 0.3087, 0.0217, 0.9112], ["La", 0.4403, 0.9114, 0.2487], ["O", 0.7061, 0.9294, 0.8154], ["O", 0.3391, 0.3117, 0.7204], ["O", 0.1915, 0.5879, 0.3202], ["O", 0.6546, 0.7864, 0.6113], ["O", 0.9577, 0.3467, 0.5363], ["O", 0.8381, 0.868, 0.5249], ["O", 0.4133, 0.5311, 0.3239], ["La", 0.8306, 0.9333, 0.0898], ["La", 0.0422, 0.4537, 0.3788], ["O", 0.0344, 0.8674, 0.2277], ["La", 0.4482, 0.8506, 0.5877], ["O", 0.1253, 0.0732, 0.8074], ["Ta", 0.7107, 0.1278, 0.3111], ["O", 0.5656, 0.0647, 0.3424], ["O", 0.7006, 0.2879, 0.2911], ["O", 0.8385, 0.0154, 0.277], ["O", 0.1822, 0.514, 0.5415], ["O", 0.0594, 0.7861, 0.4706]]}, "structure_after_r2scan": {"lattice_angstrom": [[11.284, 0.116, -0.156], [0.116, 11.497, -0.049], [-0.156, -0.049, 11.047]], "sites_fractional": [["Ta", 0.3035, 0.222, 0.1441], ["La", 0.1394, 0.909, 0.6414], ["O", 0.6215, 0.3754, 0.5359], ["La", 0.0085, 0.2733, 0.0653], ["O", 0.1395, 0.6706, 0.0577], ["O", 0.4118, 0.2596, 0.4904], ["O", 0.6217, 0.984, 0.655], ["Ta", 0.9668, 0.1816, 0.4593], ["O", 0.5215, 0.4332, 0.7763], ["O", 0.9949, 0.2681, 0.8559], ["O", 0.7673, 0.452, 0.8164], ["O", 0.6163, 0.8557, 0.1045], ["La", 0.1143, 0.3206, 0.6977], ["O", 0.1203, 0.7366, 0.7581], ["O", 0.3191, 0.004, 0.5148], ["O", 0.9278, 0.0888, 0.9828], ["O", 0.2952, 0.71, 0.5902], ["O", 0.0178, 0.02, 0.4556], ["O", 0.929, 0.9558, 0.7255], ["O", 0.621, 0.2863, 0.9477], ["La", 0.7882, 0.3228, 0.6489], ["O", 0.6764, 0.0993, 0.1263], ["Ta", 0.6335, 0.0948, 0.7766], ["O", 0.1577, 0.2141, 0.4999], ["Ta", 0.4757, 0.3698, 0.6155], ["O", 0.6185, 0.6263, 0.9294], ["Ta", 0.5471, 0.183, 0.0541], ["O", 0.9629, 0.4853, 0.0688], ["O", 0.0671, 0.5139, 0.7408], ["O", 0.2156, 0.4137, 0.953], ["La", 0.2926, 0.542, 0.1292], ["Ta", 0.1991, 0.6081, 0.6887], ["Ta", 0.7093, 0.7454, 0.4527], ["Ta", 0.8317, 0.5566, 0.1447], ["O", 0.8726, 0.513, 0.3006], ["O", 0.5753, 0.8171, 0.3903], ["Ta", 0.3004, 0.1496, 0.4516], ["O", 0.9917, 0.2442, 0.3048], ["O", 0.8306, 0.7608, 0.3301], ["Ta", 0.6391, 0.4563, 0.9139], ["Ta", 0.3095, 0.6162, 0.4248], ["Ta", 0.5838, 0.7008, 0.0781], ["O", 0.8434, 0.7341, 0.776], ["O", 0.7871, 0.1587, 0.7803], ["O", 0.2877, 0.1226, 0.2859], ["La", 0.6029, 0.4491, 0.3329], ["O", 0.0119, 0.8588, 0.9724], ["O", 0.257, 0.9029, 0.0836], ["O", 0.1807, 0.1588, 0.05], ["O", 0.84, 0.7011, 0.0647], ["O", 0.6569, 0.6161, 0.2021], ["Ta", 0.1156, 0.8259, 0.0959], ["Ta", 0.7798, 0.8644, 0.7102], ["O", 0.7263, 0.4481, 0.0701], ["O", 0.3107, 0.5505, 0.7977], ["O", 0.4195, 0.0761, 0.1068], ["O", 0.8001, 0.1626, 0.4638], ["O", 0.4674, 0.2866, 0.1686], ["O", 0.2117, 0.3483, 0.2031], ["La", 0.9817, 0.6362, 0.8929], ["O", 0.5676, 0.2196, 0.6922], ["Ta", 0.944, 0.8742, 0.3899], ["Ta", 0.9616, 0.1014, 0.8153], ["O", 0.5287, 0.0759, 0.9074], ["O", 0.3493, 0.7673, 0.3798], ["O", 0.4596, 0.4708, 0.9973], ["O", 0.3753, 0.2432, 0.9645], ["O", 0.9697, 0.1745, 0.6442], ["O", 0.4157, 0.5036, 0.5418], ["O", 0.3325, 0.9151, 0.7452], ["O", 0.6932, 0.5889, 0.456], ["O", 0.4273, 0.7106, 0.1151], ["Ta", 0.3592, 0.3961, 0.8799], ["La", 0.3097, 0.0271, 0.9122], ["La", 0.4378, 0.9065, 0.2429], ["O", 0.7307, 0.9436, 0.856], ["O", 0.3313, 0.3193, 0.7189], ["O", 0.1857, 0.5967, 0.3075], ["O", 0.6564, 0.7668, 0.6229], ["O", 0.9607, 0.3509, 0.5228], ["O", 0.8259, 0.8671, 0.5286], ["O", 0.4099, 0.5373, 0.3117], ["La", 0.818, 0.9265, 0.0714], ["La", 0.0547, 0.4467, 0.3657], ["O", 0.0243, 0.8667, 0.2309], ["La", 0.4556, 0.8493, 0.594], ["O", 0.1278, 0.0687, 0.7965], ["Ta", 0.704, 0.1184, 0.3131], ["O", 0.5592, 0.0615, 0.3482], ["O", 0.6944, 0.2752, 0.2793], ["O", 0.827, 0.0, 0.2841], ["O", 0.1827, 0.5235, 0.531], ["O", 0.0543, 0.7914, 0.4774]]}, "run_times": ["r²SCAN and HSE06 on the channel's crystal in our DFT code (4 atoms): 11 s on 16 vCPUs (Intel Xeon).", "melt, quench and vibrations of the glass with PET-MAD, 6 runs (93 atoms): 1,301 to 1,402 s each on 4 vCPUs (AMD EPYC).", "r²SCAN relaxation of the glass in our DFT code, 6 runs (93 atoms): 274 to 782 s each on 16 vCPUs (AMD EPYC, Intel Xeon).", "levels of the glass in our DFT code, once with HSE06 and twice with dielectric-dependent PBE0, 6 runs (93 atoms): 253 to 1,895 s each on 16 vCPUs (AMD EPYC, Intel Xeon).", "melt and quench of the insulator on the channel with PET-MAD, 10 runs (276 atoms): 1,216 to 1,823 s each on 16 vCPUs (AMD EPYC).", "r²SCAN relaxation of the stack in our DFT code, 10 runs (366 atoms): 496 to 936 s each on 16 vCPUs (Intel Xeon)."]}